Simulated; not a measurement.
{"material": "P6₃/mmc ZrNi₃(0001) on Fd-3m NdPt₂(111)", "family": "joints between two conductors", "design": {"substrate": "NdPt2", "film": "ZrNi3", "fit": 1}, "method": "One abrupt interface between two stoichiometric slabs in vacuum, at 0 K, with the film strained to the substrate. Indices are on the axes of each space group's standard setting. Each crystal was relaxed beforehand in r²SCAN+rVV10 in VASP. The learned potential PET-MAD ranked its faces and endings, and with D3 chose the arrangement, and but for magnetic metals and some other magnets set the film's thinning and inner displacements and each slab's far face, which DFT holds as they are. r²SCAN+rVV10 in our DFT code (PAW, 480 eV, dipole correction) relaxed up to 6 Å on each side of the interface, and the same atoms of each slab alone, for up to three pairs of endings. The values are those of the pair with the highest work of separation less the cost of its two cuts, which is the potential's less what the bare slabs gain in DFT.", "check_against_measurements": {"summary": "The works were compared with published values for 30 pairs. The 6 pairs of solid elements, whose values rest on estimated surface energies, were 0.27 J/m² off (root mean square), but the 24 of a metal on a carbide, nitride or boride, mostly measured as liquid drops and then raised by 28% (the median by which the solid metals' calculated surface energies exceed their liquids' measured surface tensions), were 1.3 J/m² too high on average, and their differences hardly beat predicting none (1.15 against 1.26 J/m²). The work functions of 41 faces, nearly all of elements, were 0.31 eV off, and 0.11 eV too low on average. Works between other compounds, and the distance, are unchecked. About a fifth of the library was added after this comparison: most of its magnets, ordered alloys and semimetals, every crystal of over 24 atoms, and those with Pr, Nd or a noble gas.", "properties": {"work of separation": {"bar": "missed, with an error in a change of 1.18 J/m², against a bar of 0.45 and 1.44 for predicting no change", "least_change_taken_as_resolved": "1.45 J/m²"}, "contact potential": {"bar": "missed, with an error in a change of 0.41 eV, against a bar of 0.30 and 0.82 for predicting no change", "least_change_taken_as_resolved": "0.45 eV"}}}, "warnings": ["The 4f electrons of Nd are held in the core, as for a trivalent atom, by pslibrary's PAW files with an added f projector that was set by agreement with VASP.", "Nothing tests how far the two crystals would react in time, or whether this interface could be grown. Other faces, endings or oxygen contents can give very different values."], "substrate": {"formula": "NdPt2", "space_group": "Fd-3m", "lattice_lengths_A": [7.74, 7.74, 7.74], "face": "(111)", "cells_in_the_ending": 1, "outer_planes_before_relaxing": "Pt, Nd at 0.6 Å, Pt₃ at 2.2 Å", "on_the_relaxed_bare_face": "each element's outermost atom lies at a depth of 0.0 Å for Pt and 0.4 Å for Nd", "bare_work_function_eV": 4.01}, "film": {"formula": "ZrNi3", "space_group": "P6_3/mmc", "lattice_lengths_A": [5.248, 5.248, 4.263], "face": "(0001)", "cells_in_the_ending": 1, "outer_planes_before_relaxing": "ZrNi₃, ZrNi₃ at 2.1 Å", "on_the_relaxed_bare_face": "each element's outermost atom lies at a depth of 0.0 Å for Ni and 0.0 Å for Zr", "note": "The lattice lengths are the unstrained crystal's, and the bare levels the strained film's.", "bare_work_function_eV": 4.63}, "fit": "1 cell of ZrNi₃(0001) on 1 of NdPt₂(111), with [2-1-10] along [10-1], in 25.9 Å² and 42 atoms; the film is strained by +4.3% and +4.3% in the plane and −3.8% along its normal", "values": {"work_of_separation_J_per_m2": 3.64, "shortest_distance_across_A": 2.56, "contact_potential_eV": 0.62}, "standard_errors": {}, "definitions": {"work_of_separation_J_per_m2": "The energy to part the interface into two relaxed slabs, with the film still strained.", "shortest_distance_across_A": "The shortest distance between an atom of the substrate and one of the film.", "contact_potential_eV": "The film's work function less the substrate's, on the bare faces that join."}, "search": ["the learned potential PET-MAD, with D3's dispersion, relaxed 48 placings of 3 pairs of endings, and has a work of separation of 3.81 J/m² for this one", "NdPt₂ ends, before relaxing and in one cell of its face, in Pt, Nd at 0.6 Å, Pt₃ at 2.2 Å", "ZrNi₃ ends, before relaxing and in one cell of its face, in ZrNi₃, ZrNi₃ at 2.1 Å", "the potential has no spin, and was given La in place of Nd"], "other_endings": ["in the same DFT with NdPt₂ ending in Nd, Pt at 0.6 Å, Nd at 1.1 Å, Pt₃ at 2.8 Å, which ranks 0.38 J/m² behind: contact potential +0.95 eV and work of separation 3.41 J/m², with a bare work function of 3.68 eV for NdPt₂ and Ni–Nd nearest across (its joined cell's furthest atom, of Nd, moved 0.30 Å)", "in the same DFT with NdPt₂ ending in Nd, Pt₃ at 1.7 Å, which ranks 1.17 J/m² behind: contact potential +2.11 eV and work of separation 2.49 J/m², with a bare work function of 2.52 eV for NdPt₂ and Ni–Nd nearest across (its joined cell's furthest atom, of Nd, moved 0.56 Å)"], "bonding": "shortest distance across 2.56 Å (Ni–Pt, the film's atom first); contacts within 1.17 times their covalent radii and 0.7 Å of both atoms' shortest: Ni–Pt 11.6 per nm² at 2.56–2.57 Å, Ni–Nd 11.6 per nm² at 2.88–2.89 Å", "structure": {"cell_A": [[5.473, 0.0, 0.0], [-2.736, 4.74, 0.0], [0.0, 0.0, 38.4]], "symbols": "Nd Pt Pt Pt Nd Pt Nd Pt Pt Pt Nd Pt Nd Pt Pt Pt Nd Pt Zr Ni Ni Ni Zr Ni Ni Ni Zr Ni Ni Ni Zr Ni Ni Ni Zr Ni Ni Ni Zr Ni Ni Ni", "substrate_atoms": 18, "positions_from_the_learned_potential_A": [[-0.0, 0.01, 6.72], [1.39, 2.37, 8.25], [4.11, 2.36, 8.24], [2.74, 0.01, 8.24], [0.0, 0.0, 10.01], [-0.0, 3.16, 10.53], [2.73, 1.58, 11.1], [-1.37, 3.95, 12.79], [1.37, 3.95, 12.79], [-0.0, 1.58, 12.79], [2.73, 1.58, 14.5], [2.73, 4.74, 15.03], [-0.01, 3.16, 15.71], [4.1, 0.79, 17.28], [1.36, 0.79, 17.29], [2.73, 3.16, 17.28], [-0.01, 3.16, 19.17], [2.73, 1.58, 19.51], [2.73, 1.59, 31.61], [-0.01, 1.58, 31.68], [-1.38, 3.96, 31.68], [1.36, 3.95, 31.68], [5.47, 0.01, 29.65], [-0.01, 4.59, 29.69], [1.23, 2.45, 29.69], [-1.24, 2.45, 29.69], [2.73, 1.58, 27.64], [-0.01, 1.74, 27.62], [-1.24, 3.87, 27.63], [1.22, 3.87, 27.63], [5.47, 0.0, 25.59], [-0.01, 4.58, 25.59], [1.22, 2.45, 25.59], [-1.24, 2.45, 25.59], [2.73, 1.58, 23.63], [-0.01, 1.72, 23.51], [-1.26, 3.89, 23.51], [1.24, 3.89, 23.51], [5.46, 0.01, 21.5], [2.73, 0.01, 21.53], [1.37, 2.37, 21.53], [4.09, 2.38, 21.53]], "relaxed_positions_A": [[-0.0, 0.01, 6.72], [1.39, 2.37, 8.25], [4.11, 2.36, 8.24], [2.74, 0.01, 8.24], [0.0, 0.0, 10.01], [-0.0, 3.16, 10.53], [2.73, 1.58, 11.1], [-1.37, 3.95, 12.79], [1.37, 3.95, 12.79], [0.0, 1.58, 12.79], [2.73, 1.58, 14.5], [2.73, 4.74, 15.0], [-0.01, 3.17, 15.64], [4.11, 0.79, 17.23], [1.36, 0.79, 17.22], [2.73, 3.17, 17.22], [-0.0, 3.16, 19.01], [2.73, 1.58, 19.43], [2.73, 1.59, 31.54], [-0.01, 1.58, 31.62], [-1.38, 3.96, 31.62], [1.36, 3.95, 31.62], [5.47, 0.01, 29.59], [-0.01, 4.59, 29.63], [1.23, 2.45, 29.63], [-1.24, 2.45, 29.63], [2.73, 1.58, 27.58], [-0.01, 1.74, 27.56], [-1.24, 3.87, 27.56], [1.23, 3.87, 27.56], [5.47, 0.0, 25.51], [-0.0, 4.59, 25.51], [1.23, 2.45, 25.51], [-1.25, 2.45, 25.51], [2.73, 1.58, 23.52], [-0.01, 1.7, 23.42], [-1.27, 3.89, 23.42], [1.26, 3.9, 23.42], [5.47, 0.0, 21.34], [2.73, -0.02, 21.43], [1.34, 2.38, 21.44], [4.12, 2.38, 21.43]], "largest_force_eV_per_A": 0.021}, "run_times": ["structure search with the learned potential PET-MAD and D3 (42 atoms): 141 s on 16 vCPUs (AMD EPYC).", "r²SCAN+rVV10 relaxation of a slab in our DFT code, 3 runs (18 to 42 atoms): 115 to 857 s each on 16 vCPUs (AMD EPYC, Intel Xeon).", "r²SCAN+rVV10 single point of a slab in our DFT code, 3 runs (18 to 42 atoms): 96 to 435 s each on 16 vCPUs (AMD EPYC).", "r²SCAN+rVV10 relaxation of a slab in our DFT code, 4 runs (18 to 42 atoms): 29 to 234 s each on 16 vCPUs (AMD EPYC, Intel Xeon).", "r²SCAN+rVV10 single point of a slab in our DFT code, 4 runs (18 to 42 atoms): 46 to 191 s each on 16 vCPUs (AMD EPYC, Intel Xeon)."]}